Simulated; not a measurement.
{"formula": "Ca2Rh2InSn3", "space_group": "Cm", "property": "optical response and colour of a metal", "method": {"name": "r²SCAN", "program": "dft", "known_error": "In our tests on 21 metals, its reflectance near 633 nm missed the measured one by 4 percentage points in the median, but by 19 to 28 in copper, TiN and AuAl₂, and in an earlier test by 38 in VN."}, "notes": ["The spectrum is that of independent particles, without local fields or spin–orbit coupling. The free electrons' damping isn't calculated, but taken as 0.1 eV. The transitions between bands are smeared by 0.1 eV, and their lifetimes, which would smooth peaks and dips, are left out.", "A reflectance is a flat surface's at normal incidence, and the colour is that of its mirror reflection in daylight. They and ε are means over polarisations. The film is free-standing and has that mean ε, and the sunlight is AM1.5G. The sphere is far smaller than the wavelength, and a value for a range is a mean over photon energy.", "The lowest plasmon is taken as the first energy at which ε₁ rises through zero with an ε₂ under 2, or under 5 if that zero is sharp. The strongest peak of energy loss can lie far higher. Over 8 eV ε₁ often grazes zero, so the plasmon can be many eV wide, and another zero could have counted. Its energy hasn't been tested against measurement."], "values": {"unscreened_plasma_energy_of_free_electrons_eV": 4.3, "least_unscreened_plasma_energy_over_polarisations_eV": 3.72, "polarisation_of_plasmon_and_onset": "in the direction in which the crystal conducts best", "lowest_plasmon_eV": 12.99, "interband_onset_eV": null, "reflectance_percent": {"450 nm": 42, "550 nm": 46, "633 nm": 45, "650 nm": 46}, "permittivity_at_633_nm": {"ε1": 0.33, "ε2": 13}, "interband_ε2": {"0.5 eV": 51, "0.75 eV": 34, "1 eV": 24, "1.25 eV": 19, "1.5 eV": 16, "2 eV": 13, "3 eV": 11, "5 eV": 7.8}, "colour_CIELAB": {"L*": 73, "a*": -2, "b*": 3, "C*": 3}, "sunlight_absorbed_by_an_opaque_piece_percent": 44, "daylight_through_a_10_nm_film_percent": 33, "width_of_hyperbolic_range_eV": 0.0, "absorption_of_a_small_sphere_in_water_um2_per_um3": {"400 to 700 nm": 19, "700 to 1350 nm": 7.7}, "mean_interband_ε2_from_800_to_2500_nm": 27}, "structure": {"cell": {"a": 10.785, "b": 4.384, "c": 7.516, "beta": 90.39}, "sites": [["Ca", "2a", 0, 0, 0], ["Ca", "2a", 0.1323, 0, 0.5016], ["Rh", "2a", 0.2761, 0, 0.9974], ["Rh", "2a", 0.8542, 0, 0.5091], ["In", "2a", 0.4218, 0, 0.2998], ["Sn", "2a", 0.4201, 0, 0.7011], ["Sn", "2a", 0.7103, 0, 0.8023], ["Sn", "2a", 0.7161, 0, 0.2051]], "relaxed_in": "r²SCAN", "starting_structure": "a calculated one from the Open Quantum Materials Database"}, "ground_state": {"method": "r²SCAN", "program": "dft", "energy_above_hull_meV_per_atom": 0, "magnetic_order": "none"}, "notes_on_the_results": {"notes": ["The free electrons' plasma energy is 4.30 eV (5.1 along b, 4.0 along c and 3.7 along a). The plasmon is given for light polarised in the direction in which the crystal conducts best. That polarisation's ε₁ first rises through zero at 1.83 eV, but with an ε₂ of 8.8 that is too damped to count as a plasmon. The lowest zero that is sharp, or has little loss, is the plasmon at 12.99 eV.", "For light polarised in the direction in which the crystal conducts best, the ε₂ of the transitions between bands is already over 1 at 0.3 eV, the lowest energy that is looked at, so no onset is given. A clear window, in which it stays under 1 just above the plasmon, is looked for only where the plasmon lies under 5 eV.", "At 633 nm, by axis, ε is −0.96 + 12i at 13° from c, −0.06 + 16i at 12° from a and 2.0 + 9.9i along b. Depending on the polarisation, the reflectance runs from 38 to 51%, a contrast of 12 points by the unrounded values.", "The absorption of a small sphere of it in water has no strong, clear peak between 0.5 and 5 eV, but rises to 63 μm² per μm³ by 5 eV. The sphere's plasmon needs ε₁ near −3.5 and a small ε₂.", "From 2.88 eV to 4.72 eV, ε₁ is negative for one polarisation and positive for another, and that is the widest of several such stretches. But to count as hyperbolic it has to be larger in size than ε₂ in both, and no such range is 0.05 eV wide. Within that stretch it comes nearest at 4.04 eV, where ε is −3.1 + 12i along c and 1.7 + 9.5i along b."]}, "run_times": {"this_property": ["r²SCAN single point with independent-particle optics (8 atoms, 320 k-points, 71 empty bands): 28 min on 16 vCPUs (AMD EPYC)."]}}